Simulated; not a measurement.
{"formula": "Sr3V2O3S4", "space_group": "P6_3", "property": "electric field gradients and quadrupole couplings", "method": {"name": "r²SCAN", "program": "dft", "known_error": "In our tests on 74 crystals, none a known magnet or with a U, 83 quadrupole couplings lay typically 10% from the measured ones, but small ones can be far off, and in four salts with nearly degenerate d orbitals Fe's Mössbauer splittings were mostly 1.6 to 3 times too large."}, "notes": ["The gradients are for atoms at rest. Vzz is the tensor's principal value of largest size. A coupling is the size of eQVzz/h, for the isotope's tabulated quadrupole moment Q (Stone, IAEA, INDC(NDS)-0833, 2021). A site's number counts its element's sites in the structure's order.", "The remaining notes are on the crystal's structure and ground state.", "r²SCAN can choose the wrong magnetic order, or give one to a crystal that really has none."], "caution": "The crystal's structure or ground state is in some doubt; see the notes after the results.", "structure": {"cell": {"a": 9.676, "c": 5.894}, "sites": [["Sr", "6c", 0.0643, 0.378, 0], ["V", "2a", 0, 0, 0.2733], ["V", "2b", "1/3", "2/3", 0.6319], ["O", "6c", 0.1491, 0.6109, 0.7332], ["S", "2b", "1/3", "2/3", 0.256], ["S", "6c", 0.0357, 0.2198, 0.5238]], "relaxed_in": "r²SCAN", "starting_structure": "a guess, made by putting other elements into another crystal's structure, and relaxing or resizing it with learned potentials"}, "values": {"sites": {"Sr": {"Vzz_1e21_V_per_m2": 5.73, "asymmetry": 0.44, "isotope": "87Sr", "quadrupole_coupling_size_MHz": 42.2, "highest_NQR_line_MHz": 6.93}, "V1": {"Vzz_1e21_V_per_m2": -4.18, "asymmetry": 0.39, "Vzz_axis": "at right angles to c", "isotope": "51V", "quadrupole_coupling_size_MHz": 5.26, "highest_NQR_line_MHz": 1.11}, "V2": {"Vzz_1e21_V_per_m2": 2.44, "asymmetry": 0.04, "Vzz_axis": "along c", "isotope": "51V", "quadrupole_coupling_size_MHz": 3.06, "highest_NQR_line_MHz": 0.656}, "O": {"Vzz_1e21_V_per_m2": -1.97, "asymmetry": 0.67, "isotope": "17O", "quadrupole_coupling_size_MHz": 1.22, "highest_NQR_line_MHz": 0.342}, "S1": {"Vzz_1e21_V_per_m2": 3.45, "asymmetry": 0.01, "isotope": "33S", "quadrupole_coupling_size_MHz": 5.78, "highest_NQR_line_MHz": 2.89}, "S2": {"Vzz_1e21_V_per_m2": -6.36, "asymmetry": 0.3, "isotope": "33S", "quadrupole_coupling_size_MHz": 10.7, "highest_NQR_line_MHz": 5.41}}}, "ground_state": {"method": "r²SCAN", "program": "dft", "energy_above_hull_meV_per_atom": 0, "magnetic_order": "ferromagnetic", "kind_of_order_is_decided_in_this_method": false}, "notes_on_the_results": {"notes": ["By Löwdin's projections, V1's d orbitals hold 3.64 electrons, and dxy + dx²−y² − (dxz + dyz)/2 − dz² is −0.30, with z along the axis of Vzz; V2's d orbitals hold 3.36 electrons, and dxy + dx²−y² − (dxz + dyz)/2 − dz² is −0.03, with z along the axis of Vzz. These counts move charge from anions to cations, so they compare only between sites with like neighbours, and to about 0.03 electron. A positive imbalance makes Vzz more positive, but uneven p orbitals, which aren't counted, often outweigh it.", "The gradients are those of the magnetic state, whose order, uneven filling of the orbitals or slight distortion can give a site a gradient or an asymmetry that the structure's symmetry forbids. Where it makes a site's atoms differ, the largest is given. Vzz runs from −6.36 to −4.06 at S2. An NQR line leaves out the hyperfine field of that order, which would split it.", "The remaining notes are on the crystal's structure and ground state.", "The magnetic order is undecided, since the lowest states are too close to rank with confidence.", "A distortion to a lower symmetry shifts atoms by up to 0.01 Å, which is averaged out in the structure that is given.", "Without a U, the gap in r²SCAN of a compound with moments on an open d shell can be several times too narrow."]}, "run_times": {"this_property": ["r²SCAN single point with electric field gradients (24 atoms, 96 k-points, spin-polarised): 94 s on 16 vCPUs (AMD EPYC).", "r²SCAN single point (24 atoms, 96 k-points, spin-polarised): 2.8 min on 16 vCPUs (AMD EPYC).", "Together these used 70 vCPU-minutes."]}}